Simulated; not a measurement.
{"formula": "Li5ScSn6", "space_group": "P2/m", "property": "Mössbauer parameters", "of": {"nucleus": "119Sn"}, "method": {"name": "r²SCAN", "program": "dft", "known_error": "In our tests its isomer shifts missed 27 measured ones by 0.12 mm/s on average, and its splittings were typically a quarter off, and too large for tin(II)."}, "notes": ["The parameters are for atoms at rest. Velocities are for the γ ray of 23.87 keV. The splitting has the sign of eQVzz, for the excited level's tabulated quadrupole moment Q of −132 mb (Stone, IAEA, INDC(NDS)-0833, 2021). A site's number counts its element's sites in the structure's order.", "The isomer shift is against CaSnO₃ or SnO₂, from the density at the nucleus by a straight line that is fitted to the measured shifts of 27 sites. How well it ranks similar crystals hasn't been tested.", "Spin–orbit coupling is left out, which can move the gradients at and beside Sn. In our tests it moved some heavy elements' by next to nothing, and Bi's in Bi₂Se₃ by over half.", "Where the asymmetry is near 1, the signs and Vzz's axis say little."], "structure": {"cell": {"a": 5.122, "b": 6.555, "c": 7.788, "beta": 107.36}, "sites": [["Li", "1a", 0, 0, 0], ["Li", "2m", 0.2394, 0, 0.6646], ["Li", "2n", 0.256, 0.5, 0.6722], ["Sc", "1b", 0, 0.5, 0], ["Sn", "2j", 0.5, 0.2363, 0], ["Sn", "4o", 0.2455, 0.2436, 0.3414]], "relaxed_in": "r²SCAN", "starting_structure": "a calculated one from the Alexandria database"}, "values": {"sites": {"Sn1": {"isomer_shift_mm_per_s": 2.24, "quadrupole_splitting_mm_per_s": 1.5, "Vzz_1e21_V_per_m2": -17.2, "asymmetry": 0.58, "Vzz_axis": "at 57° to its shortest bond (to Li)"}, "Sn2": {"isomer_shift_mm_per_s": 2.29, "quadrupole_splitting_mm_per_s": 0.56, "Vzz_1e21_V_per_m2": 5.87, "asymmetry": 0.99}}, "mean_isomer_shift_mm_per_s": 2.28}, "ground_state": {"method": "r²SCAN", "program": "dft", "energy_above_hull_meV_per_atom": 15, "magnetic_order": "none"}, "notes_on_the_results": {"notes": ["At Sn2 the asymmetry is so near 1 that the quadrupole splitting and Vzz have no sign.", "By Löwdin's projections, Sn1's valence shell holds 1.55 s and 3.08 p electrons, of which the p orbital along the axis of Vzz holds 1.23 electrons, and the two across it 0.93 each on average; Sn2's valence shell holds 1.56 s and 3.02 p electrons, of which the p orbital along the axis of Vzz holds 1.04 electrons, and the two across it 0.99 each on average. These counts move charge from anions to cations, so they compare only between sites with like neighbours, and to about 0.03 electron. In our tests such counts followed large changes of a gradient, but not always those of about 10%. In a few test crystals an s electron was worth about +3.6 mm/s of shift, and a p electron −0.4."]}, "run_times": {"this_property": ["r²SCAN single point with electric field gradients, 2 runs (12 atoms): 11 s (350 k-points) and 22 s (756 k-points) on 16 vCPUs (Intel Xeon).", "r²SCAN single point (12 atoms, 350 k-points): 8 s on 16 vCPUs (AMD EPYC).", "Together these used 11 vCPU-minutes."]}}